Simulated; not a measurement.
{"material": "amorphous Sn₇₄In₁₉Si₇ oxide", "nominal_atomic_percent": {"In": 6.54, "O": 65.58, "Si": 2.41, "Sn": 25.47}, "how_its_cells_were_made": "The learned potential PET-MAD-S 1.6 cooled 6 melts of about 99 atoms (starting temperature 3100 to 3700 K) at 69 to 82 K/ps, with its pressure corrected to DFT's, to 45% of their starting temperature, and then to 300 K in a few ps. VASP, in r²SCAN+rVV10 without spin, then relaxed each glass's atoms and volume at 0 K. Springs kept the hot anions from pairing. So fast a quench leaves more disorder than a real glass has, and the composition may really crystallise or unmix.", "cell": "Number 2 of 6. One cell's values scatter about the glass's.", "atoms_in_the_cell": {"In": 6, "O": 63, "Si": 2, "Sn": 25}, "structure": {"method": "A learned potential's quench, last relaxed in r²SCAN+rVV10 by our DFT code.", "cubic_cell_side_angstrom": 10.662, "positions_angstrom": {"In": [[4.44, 2.66, 10.44], [8.23, 5.51, 4.64], [2.16, 1.29, 5.1], [0.73, 2.46, 2.23], [7.82, 2.27, 8.88], [7.15, 2.19, 5.04]], "O": [[8.71, 7.58, 4.95], [7.61, 10.53, 5.53], [2.07, 10.18, 9.29], [7.8, 2.69, 1.19], [1.5, 7.84, 7.21], [5.89, 2.85, 8.9], [1.42, 9.18, 1.82], [5.79, 7.95, 0.05], [9.2, 0.92, 9.58], [0.94, 6.84, 0.14], [9.01, 1.66, 3.97], [3.94, 4.8, 8.21], [9.0, 4.06, 8.64], [8.52, 5.76, 0.04], [3.01, 2.87, 6.18], [6.3, 8.47, 2.55], [6.9, 5.98, 2.14], [8.57, 2.18, 6.77], [5.62, 4.53, 0.25], [10.44, 9.39, 9.95], [0.41, 1.81, 6.14], [5.22, 4.44, 5.93], [4.29, 10.5, 2.28], [10.48, 9.71, 4.89], [3.43, 1.81, 8.67], [3.44, 7.66, 3.55], [5.65, 1.58, 6.36], [0.73, 7.24, 4.69], [8.56, 9.8, 3.03], [6.2, 6.84, 4.63], [1.1, 4.75, 8.15], [7.02, 0.17, 8.46], [9.38, 7.62, 1.81], [9.67, 9.76, 7.26], [6.73, 8.35, 6.81], [10.12, 0.71, 1.42], [9.66, 5.01, 3.16], [3.1, 4.31, 10.63], [4.22, 10.0, 7.75], [3.93, 6.81, 1.17], [6.16, 6.14, 8.7], [0.56, 2.29, 8.79], [4.49, 0.24, 10.28], [1.31, 5.8, 2.43], [4.04, 7.2, 6.53], [10.1, 4.7, 5.75], [8.1, 7.98, 9.6], [1.71, 3.53, 3.78], [1.14, 0.81, 3.37], [6.41, 1.03, 3.34], [5.24, 9.58, 5.0], [2.3, 10.04, 5.73], [2.46, 5.39, 5.44], [7.71, 5.59, 6.72], [0.1, 3.95, 0.75], [5.05, 2.36, 1.7], [9.96, 7.07, 8.01], [7.08, 3.9, 3.91], [7.3, 10.41, 0.67], [2.97, 7.04, 9.15], [1.78, 1.9, 0.42], [4.59, 4.79, 3.03], [3.96, 1.93, 3.98]], "Si": [[3.54, 0.17, 8.94], [4.86, 1.22, 2.85]], "Sn": [[5.48, 9.71, 0.89], [1.41, 3.7, 9.91], [5.91, 6.45, 6.68], [8.14, 0.95, 2.12], [4.5, 5.92, 9.99], [5.98, 10.25, 6.86], [1.04, 8.03, 9.18], [0.48, 0.65, 10.14], [8.31, 6.02, 8.66], [0.73, 5.28, 4.31], [5.15, 6.73, 2.89], [4.62, 3.03, 7.35], [2.55, 6.01, 7.36], [8.6, 9.76, 8.99], [10.14, 5.8, 1.33], [10.34, 3.38, 7.23], [9.53, 0.59, 5.74], [7.63, 7.49, 0.88], [2.17, 7.41, 1.83], [3.49, 8.66, 5.29], [3.66, 3.96, 4.58], [10.6, 9.87, 2.89], [6.46, 3.98, 1.97], [7.2, 8.82, 4.45], [10.31, 8.06, 6.15]]}}, "density": {"method": "The volume that VASP's r²SCAN+rVV10 gave after the learned potential's quench.", "known_error": "It was 4% from the measured density (root mean square) in 45 oxide glasses and dense films.", "g_per_cm3": 6.47}, "thermal_conductivity": {"method": "Calculated by the harmonic theory of Allen and Feldman, in r²SCAN+rVV10 without spin, by our plane-wave PAW DFT code. That relaxed the cell's atoms again at its volume, to 0.003 eV/Å, and found its force constants by perturbation theory, at 500 eV and Γ. They were interpolated to 4×4×4 wavevectors, with the long-ranged forces of the Born charges. A mode's diffusivity sums its couplings to the others by the heat flux, and we gave that sum's delta function a Gaussian's standard deviation of 1.2 meV, which is four spacings of the lower half of the modes. The modes have Bose–Einstein statistics, and the structure is frozen at every temperature. Anharmonicity, the long free paths of sound waves, any electrons' heat and a film's interfaces are left out.", "known_error": "It usually reads low, and it failed its check on films. For about 55 bulk oxide glasses at room temperature, it gave a median 0.8 of the measured value, and 0.65 to 1.1 for eight in ten. About a quarter of those were measured as diffusivities, which we multiplied by our own heat capacities. For 19 oxide and nitride films the median was 0.8 too, but that range was 0.5 to 1.6, and it predicted the changes between one laboratory's films no better than assuming none. In–Zn and In–Ga–Zn oxides read 0.45 to 0.75, and no oxide of Hf or Zr could be checked. Other temperatures are nearly unchecked, and the cold values can be much lower still, as Si₃N₄'s was at 100 K.", "at_300_k_w_per_m_k": 0.77, "along_x_y_and_z_at_300_k_w_per_m_k": [0.766, 0.75, 0.795], "by_temperature_w_per_m_k": {"100 K": 0.411, "150 K": 0.552, "200 K": 0.651, "250 K": 0.721, "300 K": 0.77, "400 K": 0.831, "500 K": 0.864, "600 K": 0.884}}, "dielectric_response": {"method": "Perturbation theory in r²SCAN+rVV10 by our DFT code, on a shifted 2×2×2 mesh, with the ions' part from the harmonic modes at Γ. One soft mode can dominate that part in a cell.", "known_error": "These weren't themselves checked against measurements. In 356 oxide cells both constants were a median 2% above those of a method in VASP, whose static constant erred by about 25% against measured oxides. That one was 1.6 to 1.8 times too high for five of nine films with much La or Zr, and only 0.4 to 0.6 of the four highest measured constants, those of Nb₂O₅, SrTa₂O₆, LaLuO₃ and a bismuth borate.", "electronic_dielectric_constant": 4.27, "static_dielectric_constant": 15.0, "mean_born_charges_e": {"In": 3.41, "O": -2.06, "Si": 3.42, "Sn": 4.11}}, "run_times": ["r²SCAN+rVV10 relaxation, perturbation theory with a field and Allen–Feldman sums in our DFT code (96 atoms): 623 s on 16 vCPUs (AMD EPYC)."]}